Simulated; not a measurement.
{"formula": "TlBr", "space_group": "Pm-3m", "property": "the optical frequencies, with the atoms that move in each", "method": {"name": "lattice dynamics at Γ, starting from the crystal as relaxed in optB88-vdW", "program": "VASP 6.6.1", "run_in": "optB88-vdW", "as_run": ["VASP calculated the vibrations at Γ from displacements in optB88-vdW, for the relaxed crystal."], "in_general": "The harmonic frequencies at the zone centre of the primitive cell are calculated in the ground state's own method and magnetic order, for a metal or an insulator. They leave out the longitudinal shift, anharmonicity and the rest of the zone, so they can't show that a crystal is stable. Against 15 or more crystals' measurements, r²SCAN's and HSE06's highest frequency was typically 2 or 3% off, more if soft. Our DFT code gives the force constants, or VASP the forces on displaced atoms, from which our own scripts take them. The scripts impose the crystal's symmetry and the acoustic sum rule, and find the modes."}, "notes": ["VASP calculated the vibrations at Γ from displacements in optB88-vdW, for the relaxed crystal."], "structure": {"cell": {"a": 3.994}, "sites": [["Tl", "1a", 0, 0, 0], ["Br", "1b", 0.5, 0.5, 0.5]], "relaxed_in": "optB88-vdW", "starting_structure": "a measured one from the Crystallography Open Database"}, "values": {"lowest_optical_vibration_at_Γ_in_cm⁻¹": 41, "highest_vibration_at_Γ_without_the_longitudinal_shift_in_cm⁻¹": 41}, "notes_on_the_results": {"notes": ["Optical vibrations at Γ in cm⁻¹: 41 (×3). Its kinetic energy is 72% Br and 28% Tl. In a polar crystal these are the transverse frequencies.", "Each element's frequency in cm⁻¹, if one of its atoms moved in every primitive cell, all in step, with the other atoms held, as a root mean square over sites and directions: Tl 22 and Br 35. That leaves out the forces between an atom and its own copies, the nearest 4.0 Å away, so an atom that moved alone could be far faster. The root mean square of all the frequencies at Γ, with the three acoustic ones as zero, is 29 cm⁻¹."]}, "run_times": {"this_calculation": ["VASP, optB88-vdW forces in one displaced cell for Γ phonons, 2 runs (2 atoms, 256 k-points): 19 to 22 s each on 16 vCPUs."]}}